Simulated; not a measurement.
{"formula": "BaPt2P3", "space_group": "P2_1/c", "property": "point defect", "of": {"defect": "Si on P's site", "site": ["P", "4e", 0.2757, 0.6158, 0.5829]}, "method": {"name": "r²SCAN supercell at one k-point, searched from several starting structures in PBEsol, corrected for its size, and set against HSE06's band edges", "program": "VASP 6.6.1, with our DFT code for the band edges and the permittivity, and pydefect 0.10.1 for the correction", "known_error": "Twenty-four acceptors' levels were 0.26 eV from measured ones on average, and mostly too deep; formation energies were 0.5 eV off for Schottky and Frenkel pairs, nearly all in halides, and a like calculation of neutral oxygen vacancies was 0.8 eV off."}, "notes": ["Only the nearest neighbours are listed, so longer bonds may be left out."], "caution": "Some of these results are doubtful; see the notes after them.", "values": {"host_band_gap_eV": 0.47, "stable_charges": [1, -1], "further_charges_may_be_stable": true, "transition_levels": [{"charges": "+1/-1", "above_valence_band_eV": 0.28, "below_conduction_band_eV": 0.19}], "formation_energy_with_fermi_level_at_valence_band_top_eV": {"+1": 0.41, "-1": 0.98}, "formation_energy_with_fermi_level_in_mid_gap_eV": 0.65, "growth_for_these_energies": {"favours_the_defect": "most", "chemical_potentials_from_elements_at_0_K_eV": {"Si": -0.31, "P": -0.57}, "in_equilibrium_with": ["solid PtP₂ from the Materials Project", "solid BaSiP₂ from Alexandria", "solid BaPt₂Si₂ (structure by analogy)"]}}, "structure": {"cell": {"a": 8.365, "b": 5.802, "c": 11.7, "beta": 106.78}, "sites": [["Ba", "4e", 0.2403, 0.0861, 0.3521], ["Pt", "2a", 0, 0, 0], ["Pt", "2b", 0.5, 0, 0], ["Pt", "4e", 0.3384, 0.5161, 0.1613], ["P", "4e", 0.0693, 0.1207, 0.5699], ["P", "4e", 0.2757, 0.6158, 0.5829], ["P", "4e", 0.4551, 0.1522, 0.1746]], "relaxed_in": "r²SCAN", "starting_structure": "a calculated one from the Materials Project"}, "ground_state": {"method": "r²SCAN", "program": "our DFT code", "energy_above_hull_meV_per_atom": 0, "magnetic_order": "none"}, "notes_on_the_results": {"notes": ["Charges from +3 to −1 were calculated, in a supercell of 48 atoms whose images lie 10.2 Å apart. There, at one mean-value k-point, away from Γ, VASP relaxed 18 defect structures with PBEsol, and then, with r²SCAN, the best at each charge that the defect held. A relaxation stops, often at its first step in the second functional, once it is predicted to gain under 4 meV more in the first or 8 meV in the second, and that gain is counted. One that runs out of steps may have up to 50 meV left. The size correction (after Kumagai and Oba) uses a static permittivity of 20 to 36 by axis. Of three sites it is on the one that is lowest at a charge of −1, by 0.01 and 0.29 eV in PBEsol. Its other charges were started only there, and on another site its levels may differ.", "Aligned by the mean electrostatic potential, HSE06's valence-band top lies 0.26 eV below r²SCAN's, and its conduction-band bottom 0.04 eV above r²SCAN's, whose gap is 0.17 eV with the supercell's settings. These values leave out spin–orbit coupling, which hardly changes the ground state's gap. Unless it is said below, a deep level stays put while those edges move, so its depth changes by that edge's shift.", "The level (+1/−1) is where those two charges cross, but the charge 0 may be stable between them, since not every starting structure settled in the search for a distortion that traps its electron. The charge of −1 may not be stable at all, since the state at a charge of 0 may lie lower.", "At a charge of −1, it has 1 P at 2.25 Å and 3 Pt at 2.36 to 2.47 Å, where P had 1 P at 2.21 Å and 3 Pt at 2.32 to 2.44 Å. At a charge of +1, it has 1 P at 2.24 Å and 3 Pt at 2.35 to 2.54 Å, where P had 1 P at 2.21 Å and 3 Pt at 2.32 to 2.44 Å. At a charge of +3, it has 1 P at 2.23 Å and 3 Pt at 2.35 to 2.48 Å, where P had 1 P at 2.21 Å and 3 Pt at 2.32 to 2.44 Å.", "Not every starting structure settled in the search for a distortion that traps an electron at a charge of +1, so a lower state at a charge of 0 may have been missed.", "These further numbers aren't settled. States at a charge of +2 and 0 aren't counted, since a carrier might trap itself more deeply. If they are counted, then by r²SCAN's own states, at +3, +2, +1, 0 and −1, (+3/+2) lies 0.21 eV above the valence-band top, (+2/+1) lies 0.22 eV below the conduction-band bottom and the metastable (+1/0) lies 0.16 eV below the conduction-band bottom. The formation energy in mid-gap is then 0.63 eV, under the conditions of growth that favour the defect most.", "At a charge of +3, but for the move of the valence-band top to HSE06's, holes are bound hardly more deeply than in the perfect crystal, if at all, and may lie on the host. So that charge isn't counted. Whether a charge more positive than +1 is stable isn't known, since that turns on an energy that this method can't give.", "These numbers aren't settled, and are only for information. With the Fermi level at the valence-band top, the formation energy came out at −0.05 eV at a charge of +3. Counted from the valence-band top, the runs put the level (+3/+1) at 0.23 eV.", "The remaining notes are on the crystal's structure and ground state.", "In r²SCAN, a gap as narrow as this crystal's is often half the real one, or less."]}, "run_times": {"this_property": ["Our DFT code, r²SCAN single point (24 atoms, 18 k-points): 16 s on 4 vCPUs (AMD EPYC).", "Our DFT code, HSE06 single point with band energies, 3 runs (24 atoms, 36 k-points): from 7.2 min (bands at 6 k-points) to 9.8 min (bands at 14 k-points) on 32 vCPUs (AMD EPYC), summing to 27 min.", "Our DFT code, r²SCAN single point with band energies (24 atoms, 36 k-points, bands at 4 k-points): 9 s on 16 vCPUs (AMD EPYC).", "Our DFT code, r²SCAN DFPT Γ-point phonons, permittivity and Born charges with their ground state (24 atoms, 80 k-points, further k-points of its own for the field's response): 12 min on 16 vCPUs (AMD EPYC).", "pydefect, finite-size charge corrections, 19 runs: 2 to 3 s each on 4 vCPUs, summing to 43 s.", "Its runs, timed or not, include those on the perfect crystal, and any on an element, but not those behind its hull of competing phases."]}}